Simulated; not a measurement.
{"formula": "FeTaO4", "space_group": "Pbcn", "property": "orbital make-up of the electronic states", "method": {"name": "r²SCAN+U (U = 2.5 eV on Fe), with Löwdin's projections of the states", "program": "our DFT code", "known_error": "In our tests on eleven compounds of Cr to Ni, VASP's U, which acts on other orbitals than our DFT code's, gave the d states 1 to 9 points more of the valence edge, in one made the lowest empty state another band's, and moved the d states' centre up by up to 0.4 eV and the anion's p down by up to 0.6 in the five where those were compared, while another choice of orbitals often changes a share by 10 to 60% of itself."}, "notes": ["Our DFT code projects the states on free atoms' orbitals, made orthogonal by Löwdin's method, and our own script averages over energy, so counts and shares are approximate.", "A shell's centre is the mean energy of the middle 80% of its filled states, over all its element's atoms, and its marks are the means around their 10% and 90% points. Its count includes its share of the bonds, so a formally empty shell has one too.", "What a shell has below the lowest energy that is counted, as in the 2s bands of N, O and F, is left out, so its count can be short.", "Energies are from the valence-band top, and states are counted down to −12 eV. A shell may have gaps between its marks, so its centre is a mean and needn't be a level. Weight in a distant band can pull a mark far out, and the centre too.", "The U lowers the filled states of the shell that it acts on and raises the empty ones, so these figures depend on its size.", "The shares of the highest filled and the lowest empty state are means over any states that are degenerate with them. Those within 0.3 eV can differ, since a flatter band nearby can outweigh that state.", "The rest of the states lies in shells that aren't named, such as most elements' outer s, or in no orbital, as between the atoms. Most metals' empty p shells aren't projected on, so their neighbours' counts and shares take in part of that weight.", "These states are calculated without spin–orbit coupling, which would split Ta 5d.", "The remaining notes are on the crystal's structure and ground state.", "In our tests on oxides, the gap in r²SCAN with a U missed measured ones by 0.5 eV on average, and was about as often too wide as too narrow.", "r²SCAN+U can choose the wrong magnetic order, or give one to a crystal that really has none."], "values": {"filled_shells": {"Fe 3d": {"electrons_per_atom": 5.6, "centre_eV": -5.8, "lower_mark_eV": -6.9, "upper_mark_eV": -1.9}, "Ta 5d": {"electrons_per_atom": 2.3, "centre_eV": -4.17, "lower_mark_eV": -6.1, "upper_mark_eV": -1.7}, "O 2p": {"electrons_per_atom": 5.0, "centre_eV": -2.83, "lower_mark_eV": -5.6, "upper_mark_eV": -0.7}}, "shares_within_0.3_eV_of_the_valence_band_top_percent": {"O 2p": 82, "Fe 3d": 13, "Ta 5d": 2, "the rest": 3}, "shares_within_0.3_eV_of_the_conduction_band_bottom_percent": {"Fe 3d": 88, "O 2p": 5, "Ta 5d": 5, "the rest": 1}, "shares_of_the_highest_filled_state_percent": {"O 2p": 82, "Fe 3d": 14, "Ta 5d": 2, "the rest": 2}, "shares_of_the_lowest_empty_state_percent": {"Fe 3d": 85, "Ta 5d": 13, "O 2p": 2, "the rest": 1}}, "structure": {"cell": {"a": 4.678, "b": 5.633, "c": 10.066}, "sites": [["Fe", "4a", 0, 0, 0], ["Ta", "4c", 0, 0.332, 0.25], ["O", "8d", 0.2126, 0.2712, 0.0856], ["O", "8d", 0.2276, 0.0381, 0.3293]], "relaxed_in": "r²SCAN+U (U = 2.5 eV on Fe)", "starting_structure": "a calculated one from the Alexandria database"}, "ground_state": {"method": "r²SCAN+U", "program": "our DFT code", "energy_above_hull_meV_per_atom": 10, "magnetic_order": "antiferromagnetic"}, "notes_on_the_results": {"notes": ["The remaining notes are on the crystal's structure and ground state.", "The crystal lies 10 meV per atom above another structure of this formula, one from the Materials Project in space group P2/c."]}, "run_times": {"this_property": ["Our DFT code, r²SCAN+U single point with density of states (24 atoms, 90 k-points, 720-point k-mesh for the density of states, spin-polarised): 98 s on 16 vCPUs (AMD EPYC)."]}}